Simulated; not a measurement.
{"formula": "LaAgGeTe3", "space_group": "P2_1/m", "property": "spin–orbit splittings at the band edges", "method": {"name": "r²SCAN with spin–orbit coupling", "program": "dft", "known_error": "In our tests on 11 semiconductors with no atom heavier than tellurium, r²SCAN's split-off energies were typically 5% under the measured ones (in Carrier and Wei, arXiv:cond-mat/0403409), while its gaps are usually too narrow, and its spin splittings have had only one test against measurement (Sakano et al., arXiv:1205.3005)."}, "notes": ["The bands, and so the gap, were made self-consistent with spin–orbit coupling, with no atom moved.", "The crystal has an inversion, which with time reversal keeps every level twofold, so no band's spins are split.", "Coordinates of k are in the reciprocal axes of the conventional cell.", "The remaining notes are on the crystal's structure and ground state.", "r²SCAN+rVV10 puts Cu's and Ag's filled d levels too high, so such a compound's gap is typically 0.6 to 1.1 eV too narrow, and can close."], "structure": {"cell": {"a": 8.71, "b": 4.312, "c": 9.617, "beta": 103.24}, "sites": [["Ag", "2e", 0.0816, 0.25, 0.079], ["La", "2e", 0.1848, 0.25, 0.7436], ["Ge", "2e", 0.6651, 0.25, 0.6423], ["Te", "2e", 0.1004, 0.25, 0.3771], ["Te", "2e", 0.5694, 0.25, 0.344], ["Te", "2e", 0.7354, 0.25, 0.9932]], "relaxed_in": "r²SCAN+rVV10", "starting_structure": "a calculated one from the Alexandria database"}, "values": {"r²SCAN_gap_without_the_coupling_eV": 1.18, "r²SCAN_gap_with_the_coupling_eV": 1.12, "valence_top_at": "near k = (0.54, 0, −0.42)", "conduction_bottom_at": "near k = (0.01, 0, −0.03)", "valence_spin_splitting_meV": 0, "valence_spin_splitting_coefficient_α_eV_Å": 0, "conduction_spin_splitting_meV": 0, "conduction_spin_splitting_coefficient_α_eV_Å": 0}, "ground_state": {"method": "r²SCAN+rVV10", "program": "dft", "energy_above_hull_meV_per_atom": 63, "magnetic_order": "none"}, "notes_on_the_results": {"notes": ["Without the coupling, neither edge is a threefold level that lies clear of the other bands, so no split-off energy is given."]}, "run_times": {"this_property": ["r²SCAN single point, 2 runs (12 atoms): 13 s (30 k-points) and 28 s (120 k-points) on 4 vCPUs (AMD EPYC).", "r²SCAN single point with band energies (12 atoms, 30 k-points, bands at 85 k-points): 13 s on 16 vCPUs (AMD EPYC).", "r²SCAN single point with band energies, 3 runs (12 atoms, 30 k-points): from 16 s (bands at 11 k-points) to 25 s (bands at 37 k-points) on 4 vCPUs (AMD EPYC), summing to 58 s.", "r²SCAN+SOC single point with band energies (12 atoms, 30 k-points, with a search for the band edges over many further k-points): 22 s on 16 vCPUs (AMD EPYC).", "Together these used 16 vCPU-minutes."]}}